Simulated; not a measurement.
{"formula": "NiPt3Te8", "space_group": "C2/m", "property": "plasma frequency and Fermi velocity", "method": {"name": "r²SCAN+rVV10", "program": "The DFT code and BoltzTraP2 26.3.1", "known_error": "In our tests on 28 metals, its plasma frequencies missed the measured ones by 13% in the median and were mostly too high, most of all in the magnets Fe and FeSn, at 1.7 and 2.6 times the measured."}, "notes": ["BoltzTraP2 interpolated the bands from 1581 irreducible k-points. The sums over the Fermi surface are at 300 K, without spin–orbit coupling. The plasma frequency is Drude's, unscreened. All electrons are taken to have one mean free path λ, which isn't calculated. Correlations that make electrons heavier are left out.", "These are the figures of the magnetic order that is given, and can change much with that order."], "caution": "The crystal's structure or ground state is in some doubt; see the notes after the results.", "structure": {"cell": {"a": 10.568, "b": 7.995, "c": 8.696, "beta": 127.2}, "sites": [["Ni", "2a", 0, 0, 0], ["Pt", "2b", 0, 0.5, 0], ["Pt", "4f", 0.25, 0.25, 0.5], ["Te", "4i", 0.0331, 0, 0.3267], ["Te", "4i", 0.4615, 0, 0.6655], ["Te", "8j", 0.2075, 0.2434, 0.1621]], "relaxed_in": "r²SCAN+rVV10", "starting_structure": "a calculated one from the Alexandria database"}, "values": {"plasma_frequency_eV": 3.62, "rms_fermi_velocity_1e5_m_per_s": 5.85, "resistivity_times_mean_free_path_1e-16_ohm_m2": 24.6, "lowest_plasma_frequency_eV": 3.35, "highest_plasma_frequency_eV": 3.77, "resistivity_times_mean_free_path_along_best_axis_1e-16_ohm_m2": 22.8, "resistivity_times_mean_free_path_along_worst_axis_1e-16_ohm_m2": 27.5, "spin_polarisation_of_current_percent": 13}, "ground_state": {"method": "r²SCAN+rVV10", "program": "dft", "energy_above_hull_meV_per_atom": 5, "magnetic_order": "ferromagnetic"}, "notes_on_the_results": {"notes": ["The plasma frequency is 3.77 eV along b, 3.74 at 18° from c and 3.35 at 18° from the normal to the bc plane, with a root mean square of 3.62.", "The resistivity times λ is 22.8 × 10⁻¹⁶ Ω m² at 4° from c, 24.0 along b and 27.5 at 4° from the normal to the bc plane, with a harmonic mean of 24.6.", "The mean plasma frequency is 2.72 eV for the majority spin and 2.40 eV for the minority spin, which add in squares. In these sums the two spins have 0.22 and 0.14 states per eV and atom, with root-mean-square velocities of 5.57 and 6.27 × 10⁵ m/s. With one relaxation time, the current's spin polarisation is 13%, in favour of the majority spin.", "The remaining notes are on the crystal's structure and ground state.", "DFT often gives a metal weak moments that the real one lacks, so this one's may not be real."]}, "run_times": {"this_property": ["r²SCAN+rVV10 single point with band energies, 9 runs (12 atoms, 320 k-points, spin-polarised): from 43 s (bands at 88 k-points) to 1.8 min (bands at 527 k-points) on 16 vCPUs (AMD EPYC), summing to 13 min.", "BoltzTraP2, band interpolation and Boltzmann transport, 4 runs (12 atoms, 14 bands): from 10 s (88 irreducible k-points) to 23 s (1,581 irreducible k-points) on 4 vCPUs (AMD EPYC), summing to 57 s.", "Together these used 3.5 vCPU-hours."]}}